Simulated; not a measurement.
{"formula": "W3Se4S2", "space_group": "P-6m2", "property": "point defect", "of": {"defect": "interstitial H"}, "method": {"name": "r²SCAN+rVV10 supercell at one k-point, searched from several starting structures in PBEsol, corrected for its size, and set against HSE06's band edges", "program": "VASP 6.6.1, with our DFT code for the band edges and the permittivity, and pydefect 0.10.1 for the correction"}, "notes": ["Charges from +1 to −1 were calculated, in a supercell of 81 atoms whose images lie 9.8 Å apart. There, at one mean-value k-point, away from Γ, VASP relaxed 13 defect structures with PBEsol, and then, with r²SCAN+rVV10, the best at each charge that the defect held. A relaxation stops, often at its first step in the second functional, once it is predicted to gain under 4 meV more in the first or 8 meV in the second, and that gain is counted. One that runs out of steps may have up to 50 meV left. The size correction (after Kumagai and Oba) uses a static permittivity of 5.3 to 13.9 by axis.", "H₂ is taken as no richer than at 1000 K and 1 bar, and all else is at 0 K. Steam and hydrogen's other gaseous compounds are counted only as solids at 0 K, so in a crystal that hydrogen reduces easily the true formation energy is higher.", "The remaining notes are on the crystal's structure and ground state.", "With spin–orbit coupling a gap in r²SCAN+rVV10 is usually too narrow, so it needn't be nearer the real one than the gap without."], "caution": "Some of these results are doubtful; see the notes after them.", "values": {"host_band_gap_eV": 1.07, "stable_charges": [1, -1], "further_charges_may_be_stable": true, "transition_levels": [{"charges": "+1/-1", "above_valence_band_eV": 0.97, "below_conduction_band_eV": 0.1}], "formation_energy_with_fermi_level_at_valence_band_top_eV": {"+1": 1.56, "-1": 3.5}, "formation_energy_with_fermi_level_in_mid_gap_eV": 2.09, "growth_for_these_energies": {"favours_the_defect": "most", "chemical_potentials_from_elements_at_0_K_eV": {"H": -0.71}, "in_equilibrium_with": ["H₂ gas at 1000 K and 1 bar"]}}, "structure": {"cell": {"a": 3.253, "c": 20.001}, "sites": [["W", "1a", 0, 0, 0], ["W", "2h", "1/3", "2/3", 0.3197], ["Se", "2g", 0, 0, 0.2356], ["Se", "2g", 0, 0, 0.4038], ["S", "2h", "1/3", "2/3", 0.0768]], "relaxed_in": "r²SCAN+rVV10", "starting_structure": "a calculated one from the Alexandria database"}, "ground_state": {"method": "r²SCAN+rVV10", "program": "our DFT code", "energy_above_hull_meV_per_atom": 21, "magnetic_order": "none"}, "notes_on_the_results": {"notes": ["The perfect crystal gains by a distortion that a defect or a carrier set off in another calculation, so it is probably unstable at 0 K, and these numbers are for the undistorted form.", "Aligned by the mean electrostatic potential, HSE06's valence-band top lies 0.21 eV below r²SCAN+rVV10's, and its conduction-band bottom 0.10 eV above r²SCAN+rVV10's, whose gap is 0.77 eV with the supercell's settings. These values leave out spin–orbit coupling, which narrows the ground state's gap by 0.14 eV. Unless it is said below, a deep level stays put while those edges move, so its depth changes by that edge's shift.", "The level (+1/−1) takes more than one electron at once, but there the charge 0 lies 0.05 eV higher by a hydrogen-like estimate, so near that a negative U isn't shown.", "At a charge of +1, it has 1 S at 1.36 Å. At a charge of −1, it has 1 S at 1.44 Å.", "In r²SCAN+rVV10 the lowest state at a charge of −1 came from the proton's own structure, and lies 0.34 eV below the best from the other starting structures. From +1 to that state the H stays bonded to S, and one W–S bond lengthens from 2.41 to 2.81 Å.", "H is bonded at −1 as it is at +1, so it isn't a hydride there, and the two electrons are on the host.", "The level (+1/−1) lies so near the conduction-band bottom that the charge −1 may not be stable. Only its likeliest places were calculated, so a lower one may have been missed. Only the nearest neighbours are listed, so longer bonds may be left out.", "The remaining notes are on the crystal's structure and ground state.", "At its size, the gap in r²SCAN+rVV10 is typically 20 to 40% too narrow, by our tests, and can be under half the real one."], "on_the_method": {"known_error": "This sort of defect wasn't checked systematically, but donors' levels deeper than 0.1 eV were 0.4 eV from measured ones on average, and anion vacancies' 0.6 eV; formation energies were 0.5 eV off for Schottky and Frenkel pairs, nearly all in halides, and a like calculation of neutral oxygen vacancies was 0.8 eV off."}}, "run_times": {"this_property": ["Our DFT code, r²SCAN single point, 2 runs (9 atoms): 12 s (98 k-points) and 19 s (288 k-points) on 4 vCPUs (AMD EPYC).", "Our DFT code, r²SCAN single point with band energies, 3 runs (9 atoms, 200 k-points): from 18 s (bands at 6 k-points) to 24 s (bands at 79 k-points) on 4 vCPUs (AMD EPYC), summing to 65 s.", "Our DFT code, HSE06 single point with band energies (9 atoms, 128 k-points, bands at 3 k-points): 1.8 min on 16 vCPUs (Intel Xeon).", "Our DFT code, HSE06 single point (9 atoms, 128 k-points): 55 s on 16 vCPUs (Intel Xeon).", "Our DFT code, r²SCAN single point with band energies (9 atoms, 162 k-points, bands at 4 k-points): 13 s on 4 vCPUs (Intel Xeon).", "Our DFT code, r²SCAN DFPT Γ-point phonons, permittivity and Born charges with their ground state (9 atoms, 200 k-points, further k-points of its own for the field's response): 65 s on 16 vCPUs (Intel Xeon).", "pydefect, finite-size charge corrections, 17 runs: 2 to 3 s each on 4 vCPUs, summing to 43 s.", "Its runs, timed or not, include those on the perfect crystal, and any on an element, but not those behind its hull of competing phases."]}}